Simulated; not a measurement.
{"formula": "Sr2Mg2Sb3", "space_group": "C2/m", "property": "dielectric response", "method": {"name": "r²SCAN perturbation theory for the field, and r²SCAN+rVV10 finite displacements for the vibrations, at 0 K", "program": "dft", "known_error": "In our tests against measurements, in r²SCAN, electronic permittivities of main-group and closed-shell compounds were typically 4% too high (65 crystals), and static ones under 20 were 4% off (85, mostly measured at room temperature)."}, "notes": ["In our tests on crystals that have gaps under 1.5 eV and no Pb or Bi, the electronic permittivity was up to 40% off.", "The indices and the reflectance, at normal incidence, hold well below the gap and above the vibrations, and the polarisability is by Clausius and Mossotti's relation. A single permittivity is a mean over directions, and the single index and the reflectance follow from the mean electronic permittivity. The principal indices are listed lowest first, and the birefringence is their spread.", "Tensors have x along a and y in the plane of a and b, and a Born tensor is that of the atom at its site's listed position, with a row for each direction of the field. An element's sites are numbered in the structure's order.", "The listed frequencies are harmonic, at Γ and transverse, with each degenerate set given once. Stability away from Γ wasn't calculated.", "The values leave out spin–orbit coupling.", "The remaining notes are on the crystal's structure and ground state.", "Without spin–orbit coupling, a narrow gap in r²SCAN+rVV10 of a compound of Sb, Te, Hg or Tl can be too wide as well as too narrow."], "caution": "Some of these results are doubtful; see the notes after them.", "structure": {"cell": {"a": 17.389, "b": 4.718, "c": 13.083, "beta": 125.79}, "sites": [["Sr", "4i", 0.1091, 0, 0.4581], ["Sr", "4i", 0.233, 0, 0.832], ["Mg", "4i", 0.0859, 0, 0.1568], ["Mg", "4i", 0.4582, 0, 0.1834], ["Sb", "4i", 0.1197, 0, 0.9678], ["Sb", "4i", 0.3435, 0, 0.6894], ["Sb", "4i", 0.4179, 0, 0.3719]], "relaxed_in": "r²SCAN+rVV10", "starting_structure": "a calculated one from the Alexandria database"}, "values": {"static_permittivity": 15.5, "electronic_permittivity": 9.72, "ionic_permittivity": 5.81, "refractive_index": 3.12, "principal_refractive_indices": [3.013, 3.058, 3.275], "birefringence": 0.262, "reflectance_below_the_gap": 0.264, "electronic_polarisability_Å3_per_formula_unit": 38.7, "static_permittivity_tensor": [[15.5, 0, 1.2], [0, 14.7, 0], [1.2, 0, 16.5]], "electronic_permittivity_tensor": [[9.29, 0, 0.56], [0, 9.35, 0], [0.56, 0, 10.5]], "born_charges_e": [{"site": "Sr1", "mean": 2.5, "tensor": [[2.51, 0, 0.04], [0, 2.54, 0], [-0.14, 0, 2.46]]}, {"site": "Sr2", "mean": 2.36, "tensor": [[2.5, 0, 0.14], [0, 2.16, 0], [0.51, 0, 2.43]]}, {"site": "Mg1", "mean": 1.7, "tensor": [[1.78, 0, -0.15], [0, 1.83, 0], [-0.12, 0, 1.5]]}, {"site": "Mg2", "mean": 1.66, "tensor": [[1.58, 0, 0.09], [0, 1.69, 0], [-0.37, 0, 1.72]]}, {"site": "Sb1", "mean": -3.04, "tensor": [[-3.02, 0, -0.19], [0, -2.83, 0], [-0.18, 0, -3.28]]}, {"site": "Sb2", "mean": -2.95, "tensor": [[-3.27, 0, -0.08], [0, -2.96, 0], [-0.02, 0, -2.63]]}, {"site": "Sb3", "mean": -2.23, "tensor": [[-2.08, 0, 0.16], [0, -2.42, 0], [0.32, 0, -2.2]]}], "infrared_active_frequencies_cm-1": [68, 71, 76, 76, 91, 98, 105, 111, 115, 117, 127, 140, 193, 212, 219, 239, 253, 264], "permittivity_that_each_adds": [0.07, 0.01, 0.01, 0.41, 0.32, 0.36, 0.18, 0.04, 1.15, 0.82, 0.94, 0.05, 0.14, 0.41, 0.52, 0.05, 0.2, 0.13], "other_optical_frequencies_cm-1": [48, 58, 62, 75, 75, 77, 84, 94, 95, 111, 113, 122, 130, 141, 172, 197, 214, 228, 240, 241, 280], "highest_polar_longitudinal_frequency_cm-1": 270}, "ground_state": {"method": "r²SCAN+rVV10", "program": "dft", "energy_above_hull_meV_per_atom": 15, "magnetic_order": "none"}, "notes_on_the_results": {"notes": ["The least direct gap is only 0.64 eV in r²SCAN+rVV10, whose gaps are usually too narrow, so the electronic permittivity and the figures that grow with it may be too large. In our tests r²SCAN's ε∞ was 7% above measurement in GaAs, but 29% in Cu₂O, whose band edge has d states.", "Of the 5.81 that the ions add to the mean permittivity, 1.15 comes from the vibration at 115 cm⁻¹ (kinetic energy 64% Sr and 34% Sb), 0.94 from that at 127 cm⁻¹ (68% Sr and 32% Sb) and 0.82 from that at 117 cm⁻¹ (68% Sr and 29% Sb). The lowest vibration that adds 0.1 or more is at 76 cm⁻¹ (63% Sb and 36% Sr), and adds 0.41. The polar vibrations' mean frequency, weighted by what each adds and taken over inverse squares, is 119 cm⁻¹.", "The lowest optical vibration's kinetic energy is 73% Sb and 25% Sr, and the highest one's 91% Mg.", "The structure's symmetry forbids piezoelectricity."]}, "run_times": {"this_property": ["r²SCAN+rVV10 finite-difference Γ-point phonons with their ground state (14 atoms, 108 k-points): 15 s on one H100 GPU.", "r²SCAN DFPT permittivity and Born charges with their ground state (14 atoms, 108 k-points, further k-points of its own for the field's response): 97 s on 16 vCPUs (AMD EPYC).", "Together these used 26 vCPU-minutes and 15 s of an H100."]}}